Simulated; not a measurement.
{"formula": "Ca2RuH6", "space_group": "Fm-3m", "property": "band gap", "method": {"name": "HSE06, without phonons or spin–orbit coupling, but for the values that name the coupling", "program": "our DFT code"}, "notes": ["If this gap lies between the filled and the empty d levels of Ru, excitations within that shell can absorb light far below it."], "structure": {"cell": {"a": 7.186}, "sites": [["Ca", "8c", 0.25, 0.25, 0.25], ["Ru", "4a", 0, 0, 0], ["H", "24e", 0.237, 0, 0]], "relaxed_in": "r²SCAN", "starting_structure": "a calculated one from the Materials Project"}, "values": {"band_gap_eV": 3.91, "gap_type": "direct", "valence_top_at": "X", "conduction_bottom_at": "X", "least_direct_gap_eV": 3.91, "band_gap_with_spin_orbit_eV": 3.86}, "ground_state": {"method": "r²SCAN", "program": "our DFT code", "energy_above_hull_meV_per_atom": 0, "band_gap_eV": 2.83, "magnetic_order": "none"}, "repeats": [{"of": "relaxation and ground state", "report": ["VASP relaxed Ca₂RuH₆ again in r²SCAN, from our DFT code's structure but with its own starting spins, with VASP's own PAW files and energies of the elements. Our DFT code's values are in brackets.", "It has space group Fm-3m, with a = 7.179 Å (7.186 Å), and no atom shifted by more than 0.003 Å within the cell.", "Formation energy: −0.716 eV per atom (−0.713).", "Volume: 10.28 Å³ per atom (10.31).", "Gap in HSE06: 3.91 eV (3.91).", "Gap in r²SCAN: 2.83 eV (2.83).", "For the gap, VASP ran HSE06 on a coarse k-mesh. Its gap is corrected by the change in our DFT code's from that mesh to the ground state's, which is under 0.01 eV."], "run_times": {"this_calculation": ["The learned potential PET-OMat, finite-difference Hessian to precondition DFT's relaxation (9 atoms): 10 s on 4 vCPUs (AMD EPYC).", "Our DFT code, HSE06 single point with band energies (9 atoms, 3×3×3 k-mesh, bands at 2 k-points): 6 s on 16 vCPUs (AMD EPYC)."]}}, {"of": "a study of the band edges with spin–orbit coupling", "report": ["VASP calculated the crystal again in r²SCAN with spin–orbit coupling, self-consistently and with no atom moved. VASP's levels were taken at the k-points of our DFT code's edges. The bands without the coupling are our DFT code's.", "Band gap with the coupling: 2.78 eV, direct, at X.", "Without the coupling, the valence edge at W has three levels within 160 meV. With it, the second pair of levels there lies 192 meV lower than the first, and the third 245 meV lower. That fits one threefold level which the crystal field has split, with a split-off energy of 155 meV, though the levels' orbitals weren't examined. The coupling has the reverse of its sign in p orbitals, so papers often give this energy a minus sign.", "Without the coupling, the conduction edge isn't a threefold level that lies clear of the other bands, so it gets no split-off energy.", "The crystal has an inversion, which with time reversal keeps every level twofold, so no band's spins are split."]}], "notes_on_the_results": {"notes": ["The valence bands are as high at W, to within 0.01 eV.", "The gap with spin–orbit coupling is HSE06's, less the 0.05 eV that the coupling takes from the gap in r²SCAN on this structure."], "on_the_method": {"known_error": "In our tests on 13 compounds of Ru, Rh or Os without moments, to which it gave under 2.3 eV, HSE06's gap was always wider than the measured one, by 0.35 eV on average."}}, "run_times": {"this_property": ["Our DFT code, HSE06 single point with band energies (9 atoms, 5×5×5 k-mesh, bands at 3 k-points): 8 s on 16 vCPUs (AMD EPYC).", "Our DFT code, r²SCAN+SOC single point with band energies (9 atoms, 5×5×5 k-mesh, with a search for the band edges over many further k-points): 4 s on 16 vCPUs (AMD EPYC).", "Together these used 3.2 vCPU-minutes.", "Of these, the runs added for a study of the band edges with spin–orbit coupling (methods run: r²SCAN+SOC) used 64 vCPU-seconds.", "A calculation may also rest on runs that weren't added for it."]}}